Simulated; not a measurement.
{"reaction": "SeH(OH) → SeH + OH", "what": "Loss of OH from hydrido(hydroxo)selenium as a radical, in the gas", "ligands": {"OH": "hydroxo"}, "about": "Each species is calculated as one uncharged molecule in vacuum, in its lowest form found, whatever its form in a real solid, liquid or vapour. Molecules are chosen to fill series, and some have never been made.", "series": ["Loss of OH from MH(OH) as a radical, in the gas", "Loss of X from SeHX as a radical, in the gas", "Loss of OH from Se(OH)Z as a radical, in the gas"], "method": {"program": "The DFT code, in Gaussian basis sets, with all electrons and scalar relativity (X2C).", "structures": "Shapes, conformers and spins were searched with the learned potential OrbMol-v2. The lowest few of each spin were then relaxed in PBE0-D3(BJ), which also gave the harmonic vibrations. That used x2c-TZVPPall on C and H, and the energies' basis on other atoms.", "energies": "Single points on those structures, each with a search for lower electronic states, in x2c-TZVPPall (quadruple zeta from K on) with added diffuse functions, and with no counterpoise correction. Open shells are unrestricted, and so is a singlet where that lowers it. Each species has the spin that is lowest in ωB97M-V, which is the main method. ωB97M(2) is a double hybrid.", "CCSD(T)": "On restricted Hartree–Fock orbitals, in x2c-TZVPPall, plus MP2's change on going to x2c-QZVPPall with added diffuse functions. Hf to Hg instead have cc-pwCVTZ-PP and cc-pwCVQZ-PP, with core potentials. The valence is correlated, with any shells just under it, and the rest is frozen. It isn't extrapolated to a complete basis.", "thermal_terms": "An ideal gas at 1 bar, of rigid rotors with PBE0-D3(BJ)'s unscaled harmonic vibrations. The entropy of modes under about 100 cm⁻¹ is damped by Grimme's formula. Only one conformer counts, so entropies and free energies of floppy molecules are rough. All the methods share these terms, and the spin–orbit shift.", "charges_and_bond_orders": "Intrinsic charges and spin populations come from the DFT code's own form of intrinsic atomic orbitals, and bond orders are Wiberg–Mayer indices in similar orbitals.", "spin_orbit_coupling": "Only degenerate radicals' first-order lowering is counted, from their PBE0 orbitals, or for a free atom from the DFT code's built-in PBE atom."}, "check_against_measurements": "This reaction counts as unchecked, as the check had too few cases like it. On 36 measured main-group bond enthalpies (nearly all to H, halogens or alkyls, and none of them to Ga or In), ωB97M-V is off by a mean of 10 kJ/mol (3.1%), and passes the marks that were set beforehand.", "check_of_the_search": "Of 139 random reactions that were searched again, with 2.5 times the effort and other random starts, 0 of 263 species and 2 of 32 saddles came out over 4 kJ/mol lower. The largest fall in a barrier was 41 kJ/mol (13%). The reaction enthalpies moved by a mean of 0.1 kJ/mol (0.04%). That leaves out 1 whose repeat hadn't ended.", "products_less_reactants": {"enthalpy_at_298_K_kJ_per_mol": {"ωB97M-V": 253.9, "PBE0-D3(BJ)": 252.3, "r²SCAN-D4": 249.3, "ωB97M(2)": 261.6, "CCSD(T)": 253.1}, "agreement": "The 5 values agree on its sign. They span 12 kJ/mol, or 5% of ωB97M-V's.", "its_parts_kJ_per_mol": {"ωB97M-V electronic energy": 277.3, "spin–orbit shift": -11.4, "PBE0-D3(BJ) zero-point energy": -18.8, "heating to 298 K": 6.7}, "PBE0-D3(BJ)_entropy_at_298_K_J_per_mol_K": 126, "ωB97M-V_Gibbs_energy_at_1_bar_kJ_per_mol": {"298 K": 216, "500 K": 191, "700 K": 164}, "D3(BJ)_dispersion's_part_of_PBE0's_value_kJ_per_mol": 2.5}, "the_broken_bond_in_PBE0-D3(BJ)": {"ligand": "OH", "distances_Å": {"Se–O": 1.8}, "bond_order": 0.9, "relaxed_force_constant_N_per_m": 358, "ligand's_intrinsic_charge_e": -0.33, "ligand's_Bader_charge_e": -0.47, "electronic_energy_to_part_the_unrelaxed_fragments_kJ_per_mol": 276, "their_relaxation_afterwards_kJ_per_mol": {"the rest": 0, "the ligand": 0}}, "ceilings_on_the_rate": {"method": "A rough ceiling, as no path was searched: the equilibrium constant, times the rate at which the two products would rejoin if every collision of hard spheres 5 Å across did so, and at most kT/h. A barrier to rejoining, a change of spin or the need to line up makes the real rate lower, perhaps by powers of ten. It's the forward rate alone, in the high-pressure limit, so a small molecule at a reactor's pressure can be far slower, and a surface far faster. The rates aren't checked against measurements, and an error of 10 kJ/mol changes one 8-fold at 300 °C. The methods share their entropies, whose error can be tenfold too, and isn't in the spread.", "200 °C": {"log10_of_the_rate_per_s": {"ωB97M-V": -11.4, "PBE0-D3(BJ)": -11.2, "r²SCAN-D4": -10.9, "ωB97M(2)": -12.3, "CCSD(T)": -11.3}, "spread_across_methods_in_powers_of_ten": 1.4, "in_ωB97M-V": {"set_by": "the products' parting", "ΔH_kJ_per_mol": 255, "log10_of_the_prefactor_of_exp(−ΔH/RT)_per_s": 16.8}}, "300 °C": {"log10_of_the_rate_per_s": {"ωB97M-V": -6.5, "PBE0-D3(BJ)": -6.4, "r²SCAN-D4": -6.1, "ωB97M(2)": -7.2, "CCSD(T)": -6.5}, "spread_across_methods_in_powers_of_ten": 1.1, "in_ωB97M-V": {"set_by": "the products' parting", "ΔH_kJ_per_mol": 256, "log10_of_the_prefactor_of_exp(−ΔH/RT)_per_s": 16.8}}, "400 °C": {"log10_of_the_rate_per_s": {"ωB97M-V": -3.1, "PBE0-D3(BJ)": -3.0, "r²SCAN-D4": -2.7, "ωB97M(2)": -3.7, "CCSD(T)": -3.0}, "spread_across_methods_in_powers_of_ten": 1.0, "in_ωB97M-V": {"set_by": "the products' parting", "ΔH_kJ_per_mol": 256, "log10_of_the_prefactor_of_exp(−ΔH/RT)_per_s": 16.8}}}, "species": [{"species": "SeH(OH)", "name": "hydrido(hydroxo)selenium", "formula": "H2OSe", "spin": "singlet", "starts_relaxed": {"by the learned potential": 24, "by DFT, until clearly higher": 3}, "in_PBE0-D3(BJ)": {"bonds_to_the_centre": [{"ligand": "H", "count": 1, "distances_Å": {"Se–H": 1.475}, "bond_order": 0.96, "relaxed_force_constant_N_per_m": 328, "ligand's_intrinsic_charge_e": 0.06}, {"ligand": "OH", "count": 1, "distances_Å": {"Se–O": 1.8}, "bond_order": 0.9, "relaxed_force_constant_N_per_m": 358, "ligand's_intrinsic_charge_e": -0.33}], "angles_degrees": {"H–Se–O": [97]}, "centre's_charge_e": {"intrinsic": 0.27, "Bader": 0.58}, "dipole_moment_D": 1.47, "highest_filled_level_eV": -6.9, "orbital_gap_eV": 5.49, "zero_point_energy_kJ_per_mol": 55.8, "entropy_at_298_K_J_per_mol_K": 263, "strongest_harmonic_infrared_bands_[cm⁻¹,km/mol]": [[427, 70], [670, 49], [1129, 46], [2370, 30], [3870, 91]], "atoms_Å": "Se 0.000 0.000 0.000; H -1.416 0.005 0.414; O 0.697 -0.308 1.631; H 0.853 0.552 2.030"}}, {"species": "SeH", "name": "selenium monohydride", "formula": "HSe", "spin": "doublet", "⟨S²⟩_in_ωB97M-V": 0.753, "starts_relaxed": {"by the learned potential": 8, "by DFT, until clearly higher": 1}, "in_PBE0-D3(BJ)": {"bonds_to_the_centre": [{"ligand": "H", "count": 1, "distances_Å": {"Se–H": 1.468}, "bond_order": 0.99, "relaxed_force_constant_N_per_m": 346, "ligand's_intrinsic_charge_e": 0.09}], "centre's_charge_e": {"intrinsic": -0.09, "Bader": 0.09}, "centre's_intrinsic_spin_population": 1.02, "dipole_moment_D": 0.48, "highest_filled_level_eV": -6.99, "orbital_gap_eV": 2.6, "zero_point_energy_kJ_per_mol": 14.5, "entropy_at_298_K_J_per_mol_K": 205, "strongest_harmonic_infrared_bands_[cm⁻¹,km/mol]": [[2429, 10]], "atoms_Å": "Se 0.000 0.000 0.000; H -0.220 0.365 1.405"}}, {"species": "OH", "name": "hydroxyl radical", "formula": "HO", "smiles": "[OH]", "spin": "doublet", "⟨S²⟩_in_ωB97M-V": 0.753}], "run_times": ["search over shapes, conformers and spins, with the learned potential OrbMol-v2, 3 runs (2 to 4 atoms): 12 to 20 s each on 4 vCPUs (AMD EPYC, Intel Xeon).", "PBE0-D3(BJ) relaxations and vibrations, in the DFT code, 3 runs (2 to 4 atoms): 5 to 67 s each on 4 vCPUs (AMD EPYC).", "single points in four functionals, with PBE0's charges and bond orders, in the DFT code, 3 runs (2 to 4 atoms): 8 to 43 s each on 4 vCPUs (AMD EPYC).", "CCSD(T) in a triple-zeta basis, and MP2 in a quadruple-zeta one, in the DFT code, 3 runs (2 to 4 atoms): 3 to 9 s each on 4 vCPUs (AMD EPYC).", "PBE0-D3(BJ) single points of the two unrelaxed fragments, in the DFT code (2 atoms): 7 s on 4 vCPUs (AMD EPYC)."]}